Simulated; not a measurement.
{"formula": "SrLuCuS3", "space_group": "Cmcm", "property": "Seebeck coefficient against doping and temperature", "of": {"carriers": "holes"}, "method": {"name": "Boltzmann equation at a constant relaxation time, on r²SCAN's bands with spin–orbit coupling", "program": "The DFT code and BoltzTraP2 26.3.1", "known_error": "In our only tests with gaps over 1 eV in r²SCAN, on three oxides and TiCoSb, whose gaps reach 2.2 eV, it fell short of all 14 measured coefficients, typically by a third. Our checks add no k-points between the lines that a note describes, so a value can occasionally be off by several times what they show, above all where many bands cross near an edge, as in a supercell."}, "notes": ["Each mass is that of one parabolic band with as many holes and the same conductivity or Seebeck coefficient.", "The values without an axis are for grains of all orientations side by side.", "While one sign of carrier conducts, the coefficient depends on how the relaxation time changes with energy, and not on its length. The second set of values has scattering in proportion to the density of states, which in doped crystals missed measurements by more, nearly always falling short, and sometimes had the wrong sign.", "Doping only moves the Fermi level in the static crystal's bands, which is crude at 10²¹ per cm³. Phonon drag and polarons are left out, and whether the crystal can be so doped or so heated isn't calculated.", "The remaining notes are on the crystal's structure and ground state.", "r²SCAN puts Cu's and Ag's filled d levels too high, so such a compound's gap is typically 0.6 to 1.1 eV too narrow, and can close."], "values": {"net_doping_per_cm3": [1e+18, 1e+19, 1e+20, 1e+21], "seebeck_coefficient_microvolt_per_K": {"300 K": [524, 330, 168, 68], "600 K": [659, 462, 273, 119], "900 K": [725, 528, 333, 156]}, "seebeck_coefficient_with_scattering_by_density_of_states_microvolt_per_K": {"300 K": [437, 243, 81, 23], "600 K": [555, 358, 174, 53], "900 K": [628, 432, 240, 84]}, "seebeck_coefficient_by_axis_microvolt_per_K": {"a": {"300 K": [505, 311, 151, 67], "600 K": [646, 449, 263, 120], "900 K": [721, 523, 330, 159]}, "b": {"300 K": [526, 332, 165, 77], "600 K": [663, 466, 278, 135], "900 K": [738, 540, 346, 172]}, "c": {"300 K": [567, 372, 199, 68], "600 K": [678, 480, 286, 111], "900 K": [727, 529, 332, 144]}}, "conductivity_over_relaxation_time_1e18_per_ohm_m_s": {"300 K": [0.028, 0.28, 2.5, 19], "600 K": [0.022, 0.22, 2.1, 17], "900 K": [0.018, 0.18, 1.8, 15]}, "conductivity_over_relaxation_time_by_axis_1e18_per_ohm_m_s": {"a": {"300 K": [0.052, 0.5, 4.1, 27], "600 K": [0.035, 0.35, 3.3, 25], "900 K": [0.028, 0.28, 2.7, 23]}, "b": {"300 K": [0.012, 0.11, 1.0, 7.4], "600 K": [0.0091, 0.09, 0.87, 7.4], "900 K": [0.0078, 0.078, 0.77, 6.9]}, "c": {"300 K": [0.021, 0.22, 2.3, 22], "600 K": [0.022, 0.22, 2.2, 19], "900 K": [0.019, 0.19, 1.9, 16]}}, "undoped_seebeck_coefficient_microvolt_per_K": {"900 K": -394}, "undoped_seebeck_coefficient_with_scattering_by_density_of_states_microvolt_per_K": {"900 K": -804}, "undoped_seebeck_coefficient_by_axis_microvolt_per_K": {"a": {"900 K": -442}, "b": {"900 K": -594}, "c": {"900 K": -104}}, "undoped_conductivity_over_relaxation_time_1e18_per_ohm_m_s": {"900 K": 0.00044}, "undoped_conductivity_over_relaxation_time_by_axis_1e18_per_ohm_m_s": {"a": {"900 K": 0.00073}, "b": {"900 K": 0.00029}, "c": {"900 K": 0.00032}}, "undoped_carriers_of_each_sign_per_cm3": {"900 K": 7000000000000000.0}, "fermi_level_below_the_valence_band_top_eV": {"300 K": [-0.09, -0.03, 0.05, 0.19], "600 K": [-0.25, -0.13, -0.01, 0.17], "900 K": [-0.45, -0.27, -0.09, 0.13]}, "conductivity_mass_in_electron_masses": {"300 K": [1.0, 1.0, 1.1, 1.5], "600 K": [1.3, 1.3, 1.3, 1.6], "900 K": [1.5, 1.6, 1.6, 1.8]}, "seebeck_mass_in_electron_masses": {"300 K": [1.3, 1.3, 1.6, 2.3], "600 K": [1.8, 1.8, 1.9, 2.2], "900 K": [2.0, 2.0, 2.0, 2.1]}, "highest_power_factor_over_relaxation_time_1e10_W_per_m_K2_s": {"300 K": 9.1, "600 K": 25, "900 K": 37}, "doping_at_that_power_factor_per_cm3": {"300 K": 7e+20, "600 K": 7e+20, "900 K": 9e+20}, "seebeck_coefficient_at_that_power_factor_microvolt_per_K": {"300 K": 83, "600 K": 137, "900 K": 164}, "with_a_coefficient_of_at_least_100_microvolt_per_K": {"highest_power_factor_over_relaxation_time_1e10_W_per_m_K2_s": {"300 K": 9.0}, "doping_at_that_power_factor_per_cm3": {"300 K": 4e+20}, "seebeck_coefficient_at_that_power_factor_microvolt_per_K": {"300 K": 101}}, "gap_of_these_bands_eV": 1.55}, "structure": {"cell": {"a": 3.889, "b": 12.977, "c": 10.01}, "sites": [["Sr", "4c", 0, 0.2518, 0.25], ["Lu", "4a", 0, 0, 0], ["Cu", "4c", 0, 0.5283, 0.25], ["S", "4c", 0, 0.9256, 0.25], ["S", "8f", 0, 0.3653, 0.5648]], "relaxed_in": "r²SCAN", "starting_structure": "a measured one from the Crystallography Open Database"}, "ground_state": {"method": "r²SCAN", "program": "dft", "energy_above_hull_meV_per_atom": 0, "magnetic_order": "none"}, "notes_on_the_results": {"notes": ["The bands have a gap of 1.55 eV, against a gap of 1.55 eV without spin–orbit coupling.", "Within 0.3 eV of their top, the valence bands have maxima at Γ (one valley), at Γ (one valley, 0.06 eV lower) and at Γ (one valley, 0.19 eV lower).", "The sums count the calculated bands' states within 1.2 eV of the band edges, with BoltzTraP2's limit on the Fermi function's argument (fd._FD_XMAX) set to 60. For the second set, our script finds the mean squared velocity at each energy in bins of 0.005 meV, on up to eight randomly shifted k-meshes.", "BoltzTraP2 interpolated the bands from 738 k-points that symmetry leaves distinct, and misses further points near the edges by about 1 meV. The crystal's lattice planes lie up to 10.0 Å apart, so each k-point near a band edge was put on a line of 16 across the zone, at right angles to those planes. As a check, the sums were repeated with lines of half as many, and with a Fourier series that is smoother from one line to the next, each time with other random shifts. That changes the given tables of Seebeck coefficients and conductivities by 2% or less, with a coefficient's size taken as at least 86 μV/K and at most 500.", "The undoped values hang on the gap, and the coefficient above all on the assumption that electrons and holes have the same relaxation time. At 900 K they hold only for a perfect crystal, since a real one's defects can outnumber so few carriers. At 300 and 600 K so few carriers cross the gap that they aren't given.", "The highest power factor is sought among the dopings of 10¹⁷ to 10²¹ per cm³ that give the coefficient the carriers' own sign, and leave the Fermi level within 0.5 eV of the gap. At 300 K its coefficient is under 100 μV/K in size, so the carriers' own conduction of heat would leave a poor thermoelectric.", "The remaining notes are on the crystal's structure and ground state.", "An estimate puts this formula's other structure higher. It rests on a stored DFT result in the DFT code's r²SCAN+rVV10, shifted by a fit to the scale of the DFT code's r²SCAN. Only the shift depends on a structure that a learned potential relaxed."]}, "run_times": {"this_property": ["r²SCAN+SOC single point with band energies, 3 runs (12 atoms, 48 k-points): from 20 s (bands at 42 k-points) to 42 s (bands at 96 k-points) on 16 vCPUs (AMD EPYC), summing to 87 s.", "r²SCAN+SOC single point with band energies, 3 runs (12 atoms, 48 k-points): from 57 s to 80 s (both of those: bands at 193 k-points) on 16 vCPUs (Intel Xeon), summing to 3.4 min.", "BoltzTraP2, band interpolation and Boltzmann transport, 3 runs (12 atoms, 9 bands): from 8 s (391 irreducible k-points) to 11 s (738 irreducible k-points) on 4 vCPUs (AMD EPYC), summing to 30 s.", "BoltzTraP2, band interpolation and search for valleys (12 atoms, 9 bands, 166 irreducible k-points): 2 s on 4 vCPUs (AMD EPYC).", "Together these used 80 vCPU-minutes."]}}